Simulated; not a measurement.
{"material": "amorphous SiO₂/largely crystalline HfO₂ with an oxide layer of 75% Gd and 25% Ba", "family": "dipole layers between amorphous silica and largely crystalline hafnia", "design": {"dopant": "Ba", "codopant": "Gd", "share": 75}, "added_cations_1e14_per_cm2": {"Ba": 1.81, "Gd": 5.44}, "method": "Learned potentials made this structure. NEP89 quenched the two films, and PET-MAD relaxed them, and then, with every mass set to 25 u, melted the middle of the stack at 5000 K, held it at 3200 K for 4.5 ps, cooled it to 1400 K in 9 ps and then to 100 K, and relaxed it. r²SCAN in VASP at 420 eV (PAW, Γ point, dipole correction) then relaxed it for up to 12 steps, towards 0.12 eV/Å. Atoms tagged 0 stayed where the potentials put them, and those tagged 2 moved as one body. A threshold shift is the vacuum step of a blank, which is the same stack with a layer of HfO₂, less this stack's. The learned potential is poor for open 4f shells, so it melted Y in place of Gd, and only the DFT relaxation tells the two apart. There Gd is trivalent, with its 4f electrons held in the core, so their levels are left out of the gap. Our DFT code has no PAW file of Eu, Gd or Yb with 4f in the core, so VASP calculated these cells. The undoped ones are our DFT code's.", "check_against_measurements": "This method missed its check: for six elements, differences between mean shifts were 0.32 V off, where 0.25 was allowed and predicting no change gives 0.44. That supports a large change's direction, and not its size. The other quantities are unchecked. No measured shift was compared for Ba. Measured with Gd alone, in other stacks: about −0.35 V from a cap of unknown dose, though +0.11 V without the gate's silicon overlayer (Caraveo-Frescas et al., Applied Physics Letters, 2012).", "limits": "There is no silicon channel, gate metal or fixed charge, and the layer was put at the interface by hand. The potentials have no explicit long-range electrostatics. PET-MAD's energies favour large dipoles more than r²SCAN's do, so it probably exaggerates differences between layers. The slab's free faces can set its gap. The melt's height is fixed by an assumed volume for each oxide, which the added thickness mostly repeats.", "note": "This is one small glass. Its step scatters from glass to glass by 0.6 to 1.2 V, depending on the layer, so only the mean of many is a prediction. A state's shares are of its weight inside VASP's PAW spheres, and another division would give other shares.", "zero_of_the_shifts": "The blank only adds HfO₂ to HfO₂, which should shift nothing, yet its vacuum step lies 0.26 ± 0.05 V from that of the stack with no layer, for an unknown cause. So the zero of these shifts is unsure by about that much, and those from the blank were mostly more negative than the measured ones.", "threshold_shift_of_all_cells_V": {"mean": -0.857, "standard_error": 0.074, "cells": 128, "mean_from_the_stack_with_no_layer": -0.592}, "r2SCAN": {"vacuum_step_hafnia_less_silica_eV": 1.283, "slab_gap_eV": 2.782, "highest_filled_state_shares": {"O": 0.95, "Si": 0.0, "Hf": 0.05, "Gd": 0.0, "Ba": 0.0}, "lowest_empty_state_shares": {"O": 0.48, "Si": 0.26, "Hf": 0.0, "Gd": 0.22, "Ba": 0.03}, "threshold_shift_V": -2.745, "largest_force_left_eV_per_angstrom": 0.397, "dopants": {"Ba": {"effective_coordination_number": 5.38, "oxygen_bond_angstrom": 2.705, "share_of_its_oxygens_on_Si": 0.69, "share_of_its_oxygens_on_Hf": 0.38}, "Gd": {"effective_coordination_number": 4.91, "oxygen_bond_angstrom": 2.268, "share_of_its_oxygens_on_Si": 0.48, "share_of_its_oxygens_on_Hf": 0.6}}, "Si_O_Si_bridges": 42, "oxygens_on_one_Si": 12, "O_O_bonds": 0}, "structure_from_the_learned_potentials": {"cell_angstrom": [10.5, 10.5, 29.0], "elements": "O Si O O O O O O O O O O O Si Si Si O O Si Si O O O O Si Si O Si Si O Si O Si O O O O Si O Si Si O O O Si O O O O O Si O O O O O O O Si O Si O Si O O Si Si Si Si O O O Hf O O Hf Hf O O O O O O O O O O O O Hf O O O Hf O Hf O O O O O O Hf O Hf O O Hf Hf Hf O O Hf O O O Hf Hf O O O O Hf O Hf Hf O Hf O Hf O Hf O O Hf Hf O O O Hf O O O Hf Gd O Gd O O Gd O Gd O O O Ba Gd O O O Ba Gd O", "tags": "0110011100010000110011011111000110010011100000101001011000011110001100111112112222211121222111121121222111221121222211221121212211222112221112121111111111111111111", "positions_angstrom": [[9.02, 7.674, 5.933], [8.157, 8.252, 13.274], [3.222, 7.636, 10.628], [6.569, 7.898, 8.542], [5.704, 0.952, 7.584], [2.735, 9.098, 12.781], [7.737, 6.673, 13.656], [2.688, 1.812, 9.432], [7.184, 9.766, 5.995], [5.627, 4.313, 5.366], [6.888, 3.154, 7.251], [1.261, 3.091, 11.146], [9.786, 10.264, 5.892], [10.114, 6.482, 6.271], [3.222, 9.884, 6.213], [6.782, 3.162, 5.623], [8.57, 7.776, 10.202], [4.528, 10.166, 14.43], [4.653, 4.762, 6.632], [9.652, 3.538, 5.907], [5.645, 5.679, 10.143], [0.633, 7.682, 10.315], [3.261, 10.345, 7.765], [5.93, 2.89, 9.601], [8.095, 6.12, 15.251], [1.991, 6.979, 9.809], [2.23, 9.934, 10.148], [9.901, 8.47, 10.96], [9.175, 4.836, 8.529], [6.327, 1.685, 5.132], [5.993, 0.391, 6.06], [7.09, 10.017, 10.016], [3.223, 9.167, 11.237], [0.166, 2.249, 5.766], [3.303, 5.57, 6.208], [0.094, 5.212, 12.328], [5.41, 5.811, 7.598], [2.508, 6.942, 6.625], [4.746, 9.733, 11.159], [5.425, 4.1, 10.65], [7.754, 8.774, 9.218], [2.224, 7.022, 8.217], [3.272, 8.268, 6.132], [9.987, 6.098, 7.863], [8.67, 9.215, 6.423], [1.891, 0.118, 5.591], [9.562, 7.978, 12.484], [4.352, 3.371, 7.469], [6.728, 0.897, 12.16], [10.084, 5.055, 5.46], [0.534, 0.724, 6.295], [9.734, 4.433, 10.029], [1.067, 7.062, 5.913], [3.237, 1.624, 12.153], [6.458, 3.998, 11.883], [8.748, 9.251, 8.045], [8.274, 3.358, 5.051], [9.363, 3.619, 7.49], [5.638, 2.512, 8.057], [3.861, 3.788, 10.851], [6.295, 10.014, 11.489], [3.101, 7.984, 15.27], [0.686, 4.589, 10.993], [4.597, 10.316, 5.492], [0.81, 0.624, 7.924], [6.348, 6.304, 8.798], [2.813, 2.506, 10.919], [3.086, 9.364, 14.406], [2.168, 0.381, 8.814], [7.698, 5.417, 8.793], [9.701, 5.991, 15.295], [1.764, 5.413, 10.149], [9.248, 7.053, 19.902], [0.315, 8.652, 20.23], [2.459, 0.657, 19.032], [1.898, 0.805, 23.516], [2.121, 7.45, 19.649], [8.525, 5.465, 19.006], [3.647, 7.204, 23.948], [3.646, 10.01, 23.889], [7.145, 10.012, 23.896], [7.148, 1.954, 23.947], [3.647, 4.761, 23.894], [5.128, 0.863, 18.751], [9.055, 1.536, 19.14], [0.595, 6.114, 19.898], [8.887, 4.808, 21.94], [2.489, 8.549, 17.966], [8.896, 7.529, 22.132], [8.896, 0.807, 23.519], [5.396, 10.056, 21.935], [7.555, 9.948, 17.43], [3.646, 8.677, 20.311], [3.957, 9.786, 18.743], [5.14, 8.771, 17.286], [1.897, 6.055, 23.521], [9.15, 7.898, 18.148], [9.926, 2.519, 16.15], [8.886, 10.056, 21.934], [6.841, 3.684, 20.325], [7.145, 4.763, 23.902], [5.396, 4.807, 21.939], [5.398, 0.806, 23.52], [7.393, 1.248, 15.424], [5.149, 5.052, 19.831], [1.762, 3.115, 18.095], [3.647, 1.952, 23.946], [0.148, 3.392, 22.42], [1.323, 1.778, 16.592], [1.78, 4.485, 19.662], [1.895, 4.803, 21.938], [3.407, 1.691, 16.607], [3.649, 8.641, 22.418], [1.898, 2.277, 22.129], [5.397, 7.528, 22.135], [1.894, 10.052, 21.933], [5.954, 4.025, 16.366], [3.911, 6.993, 16.948], [0.145, 10.011, 23.886], [0.148, 7.204, 23.946], [7.323, 7.098, 16.255], [0.109, 3.456, 20.26], [0.148, 8.64, 22.416], [4.849, 5.587, 15.974], [7.147, 3.397, 22.423], [8.555, 3.543, 19.42], [7.148, 7.205, 23.949], [3.648, 3.392, 22.42], [2.462, 6.024, 17.995], [8.567, 1.296, 17.171], [0.149, 1.952, 23.945], [8.896, 6.058, 23.524], [5.399, 2.279, 22.134], [7.399, 8.053, 20.116], [7.1, 8.046, 18.125], [5.398, 6.056, 23.524], [8.897, 2.28, 22.132], [0.146, 4.762, 23.892], [6.918, 8.753, 12.332], [3.778, 2.244, 18.511], [3.392, 5.967, 20.263], [1.897, 7.526, 22.131], [3.568, 3.455, 20.23], [7.147, 8.646, 22.42], [6.438, 9.819, 15.562], [1.651, 2.879, 14.853], [10.31, 3.954, 14.548], [5.52, 6.559, 18.534], [8.316, 9.12, 14.568], [3.472, 1.778, 14.324], [8.872, 3.345, 12.916], [7.016, 2.465, 13.66], [7.539, 4.58, 15.148], [5.261, 2.966, 14.854], [2.0, 10.459, 14.984], [0.262, 8.419, 16.181], [0.35, 0.358, 19.688], [0.076, 0.338, 17.403], [7.599, 3.095, 17.605], [4.974, 3.872, 18.142], [8.898, 1.618, 10.495], [8.35, 5.232, 11.991], [9.89, 10.029, 10.813]]}, "structure_after_r2SCAN": {"cell_angstrom": [10.5, 10.5, 29.0], "elements": "O Si O O O O O O O O O O O Si Si Si O O Si Si O O O O Si Si O Si Si O Si O Si O O O O Si O Si Si O O O Si O O O O O Si O O O O O O O Si O Si O Si O O Si Si Si Si O O O Hf O O Hf Hf O O O O O O O O O O O O Hf O O O Hf O Hf O O O O O O Hf O Hf O O Hf Hf Hf O O Hf O O O Hf Hf O O O O Hf O Hf Hf O Hf O Hf O Hf O O Hf Hf O O O Hf O O O Hf Gd O Gd O O Gd O Gd O O O Ba Gd O O O Ba Gd O", "tags": "0110011100010000110011011111000110010011100000101001011000011110001100111112112222211121222111121121222111221121222211221121212211222112221112121111111111111111111", "positions_angstrom": [[9.02, 7.674, 5.933], [8.006, 8.186, 13.213], [3.176, 7.625, 10.608], [6.569, 7.898, 8.542], [5.704, 0.952, 7.584], [2.484, 9.056, 12.693], [7.396, 6.663, 13.55], [2.719, 1.803, 9.398], [7.184, 9.766, 5.995], [5.627, 4.313, 5.366], [6.888, 3.154, 7.251], [1.216, 3.047, 11.061], [9.786, 10.264, 5.892], [10.114, 6.482, 6.271], [3.222, 9.884, 6.213], [6.782, 3.162, 5.623], [8.529, 7.768, 10.159], [4.161, 10.02, 14.419], [4.653, 4.762, 6.632], [9.652, 3.538, 5.907], [5.617, 5.675, 10.122], [0.579, 7.631, 10.308], [3.261, 10.345, 7.765], [5.898, 2.903, 9.593], [7.657, 6.112, 15.156], [1.954, 6.951, 9.808], [2.152, 9.915, 10.109], [9.844, 8.384, 10.991], [9.175, 4.836, 8.529], [6.327, 1.685, 5.132], [5.993, 0.391, 6.06], [7.041, 10.051, 9.98], [3.122, 9.154, 11.22], [0.166, 2.249, 5.766], [3.303, 5.57, 6.208], [0.063, 5.131, 12.332], [5.41, 5.811, 7.598], [2.508, 6.942, 6.625], [4.645, 9.722, 11.143], [5.382, 4.107, 10.644], [7.729, 8.805, 9.214], [2.224, 7.022, 8.217], [3.272, 8.268, 6.132], [9.987, 6.098, 7.863], [8.67, 9.215, 6.423], [1.891, 0.118, 5.591], [9.399, 7.753, 12.446], [4.352, 3.371, 7.469], [6.59, 0.948, 12.086], [10.084, 5.055, 5.46], [0.534, 0.724, 6.295], [9.718, 4.422, 10.018], [1.067, 7.062, 5.913], [3.135, 1.58, 12.123], [6.395, 3.998, 11.877], [8.748, 9.251, 8.045], [8.274, 3.358, 5.051], [9.363, 3.619, 7.49], [5.638, 2.512, 8.057], [3.818, 3.778, 10.835], [6.194, 10.051, 11.43], [2.676, 7.829, 15.149], [0.657, 4.558, 10.984], [4.597, 10.316, 5.492], [0.81, 0.624, 7.924], [6.348, 6.304, 8.798], [2.784, 2.49, 10.894], [2.715, 9.238, 14.353], [2.168, 0.381, 8.814], [7.698, 5.417, 8.793], [9.266, 5.982, 15.212], [1.731, 5.384, 10.131], [8.736, 6.87, 19.78], [-0.22, 8.491, 20.073], [1.909, 0.527, 18.834], [1.366, 0.663, 23.348], [1.589, 7.305, 19.52], [8.022, 5.296, 18.855], [3.116, 7.062, 23.78], [3.115, 9.869, 23.721], [6.614, 9.871, 23.728], [6.617, 1.812, 23.779], [3.116, 4.62, 23.726], [4.599, 0.711, 18.836], [8.503, 1.381, 19.041], [0.076, 5.964, 19.71], [8.356, 4.666, 21.772], [1.991, 8.393, 17.836], [8.365, 7.388, 21.965], [8.365, 0.666, 23.351], [4.864, 9.914, 21.767], [7.047, 9.833, 17.371], [3.104, 8.546, 20.153], [3.427, 9.664, 18.604], [4.639, 8.627, 17.222], [1.366, 5.914, 23.353], [8.585, 7.709, 18.03], [9.544, 2.377, 16.114], [8.355, 9.915, 21.766], [6.317, 3.554, 20.159], [6.614, 4.622, 23.734], [4.865, 4.666, 21.771], [4.867, 0.665, 23.352], [7.085, 0.979, 15.274], [4.636, 4.902, 19.711], [1.321, 2.966, 17.972], [3.116, 1.81, 23.778], [-0.383, 3.251, 22.253], [0.921, 1.541, 16.576], [1.267, 4.343, 19.516], [1.364, 4.662, 21.77], [3.002, 1.44, 16.594], [3.118, 8.5, 22.25], [1.367, 2.135, 21.961], [4.866, 7.387, 21.967], [1.363, 9.911, 21.765], [5.522, 4.041, 16.36], [3.429, 6.849, 16.858], [-0.386, 9.87, 23.718], [-0.383, 7.062, 23.778], [6.812, 7.116, 16.074], [-0.397, 3.303, 20.099], [-0.384, 8.499, 22.248], [4.326, 5.482, 15.814], [6.616, 3.256, 22.255], [8.045, 3.389, 19.296], [6.617, 7.064, 23.781], [3.117, 3.251, 22.252], [1.942, 5.888, 17.815], [8.123, 1.129, 17.078], [-0.382, 1.811, 23.777], [8.365, 5.916, 23.356], [4.868, 2.138, 21.966], [6.863, 7.882, 20.01], [6.574, 7.936, 18.072], [4.867, 5.915, 23.356], [8.366, 2.139, 21.964], [-0.385, 4.62, 23.724], [6.832, 8.797, 12.261], [3.326, 2.102, 18.461], [2.872, 5.838, 20.07], [1.366, 7.385, 21.963], [3.062, 3.343, 20.104], [6.616, 8.504, 22.252], [6.138, 9.511, 15.411], [1.338, 2.694, 14.883], [10.089, 3.898, 14.688], [5.069, 6.346, 18.346], [8.228, 9.03, 14.507], [3.187, 1.658, 14.364], [8.724, 3.332, 12.997], [6.78, 2.464, 13.738], [7.094, 4.583, 15.084], [4.965, 2.861, 14.918], [1.6, 10.301, 14.918], [-0.153, 8.302, 16.168], [-0.17, 0.276, 19.694], [-0.436, 0.177, 17.333], [7.149, 2.959, 17.448], [4.478, 3.719, 18.027], [8.96, 1.632, 10.825], [8.307, 5.236, 12.035], [9.827, 9.945, 10.952]]}, "run_times": ["melt and quench of 2 cells with the learned potential PET-MAD, 64 runs (163 atoms): 2,073 to 5,103 s each on 4 vCPUs (AMD EPYC, Intel Xeon).", "r²SCAN relaxation in VASP, 128 runs (163 atoms): 1,079 to 4,768 s each on 16 vCPUs (AMD EPYC, Intel Xeon).", "HSE06 single point in VASP, 4 runs (163 atoms): 1,829 to 2,457 s each on 16 vCPUs (AMD EPYC, Intel Xeon)."]}